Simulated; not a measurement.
{"formula": "NiMnO3", "space_group": "R-3", "property": "dielectric response", "method": {"name": "PBEsol+U (U = 3.9 eV on Mn and 6.2 eV on Ni) perturbation theory, at 0 K, in its magnetic order", "program": "dft", "known_error": "In our tests of PBEsol on magnetic insulators, nearly all with a U, the electronic permittivity was typically 17% above the measured one (17 crystals, whose mean errors ran from 5 to 40%), and the static one typically 15% off, mostly too high, and at worst by about 43% (19, many measured at room temperature)."}, "notes": ["The indices and the reflectance, at normal incidence, hold well below the gap and above the vibrations, and the polarisability is by Clausius and Mossotti's relation. A single permittivity is a mean over directions, and the single index and the reflectance follow from the mean electronic permittivity. The principal indices are listed lowest first, and the birefringence is their spread.", "Tensors have x along a and y in the plane of a and b, and a Born tensor is that of the atom at its site's listed position, with a row for each direction of the field.", "The listed frequencies are harmonic, at Γ and transverse, with each degenerate set given once. Stability away from Γ wasn't calculated.", "The remaining notes are on the crystal's structure and ground state.", "In our tests on oxides, the gap in r²SCAN with a U missed measured ones by 0.5 eV on average, and was about as often too wide as too narrow.", "r²SCAN+U can choose the wrong magnetic order, or give one to a crystal that really has none."], "values": {"static_permittivity": 12.9, "electronic_permittivity": 7.41, "ionic_permittivity": 5.49, "refractive_index": 2.72, "principal_refractive_indices": [2.61, 2.777, 2.777], "birefringence": 0.167, "reflectance_below_the_gap": 0.214, "electronic_polarisability_Å3_per_formula_unit": 7.73, "static_permittivity_tensor": [[13.3, 0, 0], [0, 13.3, 0], [0, 0, 12.2]], "electronic_permittivity_tensor": [[7.71, 0, 0], [0, 7.71, 0], [0, 0, 6.81]], "born_charges_e": [{"site": "Ni", "mean": 2.21, "tensor": [[1.9, 0.37, 0], [-0.37, 1.9, 0], [0, 0, 2.85]]}, {"site": "Mn", "mean": 3.79, "tensor": [[4.43, -0.19, 0], [0.19, 4.43, 0], [0, 0, 2.52]]}, {"site": "O", "mean": -2.0, "tensor": [[-1.45, -0.03, -0.74], [0.1, -2.77, -0.32], [-0.65, -0.44, -1.79]]}], "infrared_active_frequencies_cm-1": [244, 284, 401, 405, 519, 568, 586, 608], "permittivity_that_each_adds": [0.23, 1.06, 0.0, 0.14, 2.81, 0.52, 0.71, 0.02], "other_optical_frequencies_cm-1": [192, 238, 289, 325, 405, 430, 505, 545, 619, 662], "highest_polar_longitudinal_frequency_cm-1": 683}, "structure": {"cell": {"a": 4.908, "c": 13.619}, "sites": [["Ni", "6c", 0, 0, 0.1441], ["Mn", "6c", 0, 0, 0.3433], ["O", "18f", 0.019, 0.3147, 0.2555]], "relaxed_in": "r²SCAN+U (U = 2.4 eV on Ni and 1.7 eV on Mn)", "starting_structure": "a calculated one from the Materials Project"}, "ground_state": {"method": "r²SCAN+U", "program": "dft", "energy_above_hull_meV_per_atom": 0, "magnetic_order": "ferrimagnetic"}, "notes_on_the_results": {"notes": ["Perturbation theory here doesn't take r²SCAN+U with spin, so the crystal was relaxed again in PBEsol+U, with a U of 3.9 eV on Mn and 6.2 eV on Ni. These results are for that crystal, and the structure that is given is the one from which it began. The new cell is 0.4% larger, and its gap on the k-mesh is 1.97 eV.", "Of the 5.49 that the ions add to the mean permittivity, 2.81 comes from the vibration at 519 cm⁻¹ (kinetic energy 77% O and 22% Mn), 1.06 from that at 284 cm⁻¹ (60% Ni, 28% O and 11% Mn) and 0.71 from that at 586 cm⁻¹ (62% O and 38% Mn). The lowest vibration that adds 0.1 or more is at 244 cm⁻¹ (59% Ni and 34% Mn), and adds 0.23. The polar vibrations' mean frequency, weighted by what each adds and taken over inverse squares, is 414 cm⁻¹.", "The lowest optical vibration's kinetic energy is 88% Ni, and the highest one's 100% O.", "The structure's symmetry forbids piezoelectricity."]}, "run_times": {"this_property": ["PBEsol+U single point, 2 runs (10 atoms, spin-polarised): 9 s (100 k-points) and 32 s (432 k-points) on 4 vCPUs (Intel Xeon).", "PBEsol+U relaxation (10 atoms, 100 k-points, spin-polarised, 5 steps): 33 s on 4 vCPUs (Intel Xeon).", "PBEsol+U single point with band energies, 2 runs (10 atoms, 432 k-points, spin-polarised): 8 s (bands at 141 k-points) and 8 s (bands at 114 k-points) on 16 vCPUs (AMD EPYC).", "PBEsol+U single point with band energies (10 atoms, 432 k-points, bands at 57 k-points, spin-polarised): 73 s on 4 vCPUs (Intel Xeon).", "PBEsol+U DFPT Γ-point phonons, permittivity and Born charges with their ground state (10 atoms, 196 k-points, 256-point k-mesh for the field's response in a reduced basis, spin-polarised): 4.0 min on 16 vCPUs (AMD EPYC).", "Together these used 79 vCPU-minutes."]}}